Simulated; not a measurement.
{"formula": "ScFe6Ge6", "space_group": "P6/mmm", "property": "surface energy and work function", "of": {"face": "(1 0 -1 0)", "terminations": ["2 Ge, with 4 Fe at 0.73 Å beneath it as cut", "ScFe2Ge2, with 2 Ge at 1.46 Å beneath it as cut"]}, "method": {"name": "r²SCAN on a slab", "program": "dft", "known_error": "In our r²SCAN tests on four faces of Fe and Ni, work functions were 0.25 to 1.0 eV too low, and Fe's mean surface energy matched measurement; other magnets' are untested."}, "notes": ["The slab was started in the crystal's magnetic order, and no other was tried at the face.", "The surface stress is rough: in our test on one face of a metal, it went from 0.8 to 1.9 N/m with the mesh and the thickness.", "The moments are sizes, for each element's outermost atoms, however deep those lie. Each is within a sphere whose radius is about 0.4 of its atom's shortest bond, so a change in that bond at the face changes the value by that alone.", "The cut breaks 19.5 Fe–Ge (2.49 to 2.64 Å), 9.7 Fe–Fe (2.53 Å), 9.7 Sc–Fe (3.24 Å) and 7.3 Sc–Ge (2.92 Å) bonds per nm², for the two new faces together.", "The slab's two sides differ, so its energy and stress are their means, and any pair of numbers is in the order of the terminations.", "The slab is bare and stoichiometric. A learned potential (PET-OMat) chose its cut and starting positions, from which r²SCAN relaxed it, with its middle held. A reconstruction may have been missed, and no other thickness was tried.", "The remaining notes are on the crystal's structure and ground state.", "r²SCAN can give a metal moments that are too large, or that the real one lacks, and can choose the wrong order."], "structure": {"cell": {"a": 5.065, "c": 8.101}, "sites": [["Sc", "1a", 0, 0, 0], ["Fe", "6i", 0.5, 0, 0.2491], ["Ge", "2c", "1/3", "2/3", 0], ["Ge", "2d", "1/3", "2/3", 0.5], ["Ge", "2e", 0, 0, 0.3414]], "relaxed_in": "r²SCAN", "starting_structure": "a calculated one from the Materials Project", "slab": {"atoms": 39, "thickness_A": 13.2, "surface_cell": {"a": 5.06, "b": 8.1, "gamma": 90.0}}}, "values": {"mean_surface_energy_J_per_m2": 1.38, "work_function_eV": [4.6, 4.06], "mean_tensile_surface_stress_averaged_over_directions_N_per_m": 1.2, "outer_atoms_move_out_from_slab_middle_A": [{"Ge": -0.06}, {"Sc": -0.11, "Fe": -0.11, "Ge": 0.08}], "moment_within_spheres_of_topmost_atoms_μB": [{"Fe": 2.57}, {"Fe": 2.8}], "their_moment_within_spheres_in_the_crystal_μB": [{"Fe": 2.51}, {"Fe": 2.51}]}, "ground_state": {"method": "r²SCAN", "program": "dft", "energy_above_hull_meV_per_atom": 0, "magnetic_order": "antiferromagnetic"}, "run_times": {"this_property": ["The learned potential PET-OMat, first guess at the structure, which DFT may not use (13 atoms): 7 s on 4 vCPUs (Intel Xeon).", "The learned potential PET-OMat, screening and relaxations of candidate slabs, 3 runs (at most 96 atoms): from 74 s (1 face) to 2.9 min (12 faces) on 16 vCPUs (AMD EPYC), summing to 5.6 min.", "r²SCAN relaxation in a fixed cell, 4 runs (spin-polarised, cell with vacuum): from 40 s (26 atoms, 64 k-points, 5 steps) to 7.1 min (39 atoms, 32 k-points, 8 steps) on 16 vCPUs (AMD EPYC), summing to 15 min.", "r²SCAN single point, 3 runs (spin-polarised): from 65 s (13 atoms, 968 k-points) to 3.8 min (13 atoms, 1,155 k-points) on 4 vCPUs (AMD EPYC 9R45), summing to 6.0 min.", "r²SCAN single point, 5 runs (spin-polarised): from 2.5 min (39 atoms, 66 k-points, cell with vacuum) to 3.6 min (13 atoms, 1,122 k-points) on 16 vCPUs, summing to 16 min.", "r²SCAN relaxation in a fixed cell (78 atoms, 16 k-points, spin-polarised, cell with vacuum, 6 steps): 7.6 min on 16 vCPUs (AMD EPYC).", "r²SCAN single point, 2 runs (spin-polarised): 5.3 min (26 atoms, 612 k-points) and 8.8 min (78 atoms, 36 k-points, cell with vacuum) on 16 vCPUs (AMD EPYC).", "Together these used 16 vCPU-hours.", "These runs were for 5 cuts of its faces together."]}}